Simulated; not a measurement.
{"formula": "IrO2", "space_group": "P4_2/mnm", "property": "relaxed structure and ground state", "method": {"name": "vdW-DF3-opt2", "program": "VASP 6.6.1", "in_general": "The crystal is relaxed with density functional theory in VASP, a plane-wave PAW code, using vdW-DF3-opt2, a nonlocal van der Waals functional, with spin. DFT starts from a learned potential's guess (PET-MAD or PET-OMat) where that lies near the starting structure, and from the starting structure too where the guess goes far. A few collinear magnetic orders are tried wherever a moment survives, and the relaxation keeps the starting symmetry unless such an order lowers it. All this is at 0 K, for perfectly ordered crystals, without zero-point energy, spin–orbit coupling or a Hubbard U. VASP gives the energies, forces and stresses, and our own optimiser moves the atoms and the cell, with the stress corrected for the finite cutoff."}, "values": {"volume_Å3_per_atom": 10.7, "density_g_per_cm3": 11.6, "formation_energy_eV_per_atom": -0.975, "band_gap_eV": 0.0, "magnetic_order": "none"}, "structure": {"cell": {"a": 4.496, "c": 3.175}, "sites": [["Ir", "2a", 0, 0, 0], ["O", "4f", 0.3087, 0.3087, 0]], "relaxed_in": "vdW-DF3-opt2", "starting_structure": "a measured one from the Crystallography Open Database", "before_relaxation": {"space_group": "P4_2/mnm", "cell": {"a": 4.505, "c": 3.159}, "sites": [["Ir", "2a", 0, 0, 0], ["O", "4f", 0.3077, 0.3077, 0]]}}, "measured": ["Measured at an unlisted temperature: a = 4.505 Å and c = 3.159 Å (Bolzan et al., Acta Crystallographica B, 1997; COD 2101854). The relaxed volume is 0.1% larger. In the measured cell, the relaxed fractional coordinates put every atom within 0.01 Å of its measured place."], "notes_on_the_results": {"notes": ["Relaxed IrO₂: space group P4_2/mnm, 6 atoms in the primitive cell, 10.70 Å³ per atom, 11.60 g/cm³", "Neighbours: Ir has 6 O (2 at 1.96 and 4 at 2.00 Å) [IrO₆ octahedron, angles 75 to 105°]. O has 3 Ir (1 at 1.96 and 2 at 2.00 Å). The shortest Ir–Ir distance is 3.17 Å.", "Formation energy: −0.975 eV per atom, from fcc Ir (space group Fm-3m) and O₂ molecules.", "Magnetism: no moments. No lower state came from starting with parallel or opposed spins.", "Band gap (vdW-DF3-opt2): none, so it is a metal. The density of states at the Fermi level, averaged over about 0.1 eV, is 0.48 per eV per atom."]}, "run_times": {"this_calculation": ["VASP, vdW-DF3-opt2 single point, 10 runs: from 16 s (6 atoms, 192 k-points, light settings) to 99 s (12 atoms, 96 k-points, spin-polarised, light settings) on 16 vCPUs, summing to 8.2 min.", "The learned potential PET-OMat, finite-difference Hessian to precondition DFT's relaxation (6 atoms): 9 s on 4 vCPUs (AMD EPYC).", "VASP, vdW-DF3-opt2 relaxation (6 atoms, 300 k-points, 3 steps): 67 s on 16 vCPUs (AMD EPYC).", "VASP, vdW-DF3-opt2 single point with band energies (6 atoms, 648 k-points, bands at 183 k-points): 41 s on 16 vCPUs (AMD EPYC).", "Together these used 2.7 vCPU-hours."]}}